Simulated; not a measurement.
{"material": "amorphous SiO₂/largely crystalline HfO₂ with an oxide layer of 75% Mo and 25% In", "family": "dipole layers between amorphous silica and largely crystalline hafnia", "design": {"dopant": "Mo", "codopant": "In", "share": 25}, "added_cations_1e14_per_cm2": {"In": 1.81, "Mo": 5.44}, "method": "Learned potentials made this structure. NEP89 quenched the two films, and PET-MAD relaxed them, and then, with every mass set to 25 u, melted the middle of the stack at 5000 K, held it at 3200 K for 4.5 ps, cooled it to 1400 K in 9 ps and then to 100 K, and relaxed it. r²SCAN at 500 eV (PAW, Γ point, dipole correction) then relaxed it for up to 12 steps, towards 0.12 eV/Å. Atoms tagged 0 stayed where the potentials put them, and those tagged 2 moved as one body. The undoped stacks' and crystalline oxides' values were calculated beforehand in the DFT code, with the same PAW files. A threshold shift is the vacuum step of a blank, which is the same stack with a layer of HfO₂, less this stack's.", "check_against_measurements": "This method missed its check: for six elements, differences between mean shifts were 0.32 V off, where 0.25 was allowed and predicting no change gives 0.44. That supports a large change's direction, and not its size. The other quantities are unchecked. No measured shift was compared for In. No measured shift was compared for Mo.", "limits": "There is no silicon channel, gate metal or fixed charge, and the layer was put at the interface by hand. The potentials have no explicit long-range electrostatics. PET-MAD's energies favour large dipoles more than r²SCAN's do, so it probably exaggerates differences between layers. The slab's free faces can set its gap. The melt's height is fixed by an assumed volume for each oxide, which the added thickness mostly repeats.", "note": "This is one small glass. Its step scatters from glass to glass by 0.6 to 1.2 V, depending on the layer, so only the mean of many is a prediction. A state's shares are as the DFT code divides it among the atoms, and another division would give other shares.", "zero_of_the_shifts": "The blank only adds HfO₂ to HfO₂, which should shift nothing, yet its vacuum step lies 0.26 ± 0.05 V from that of the stack with no layer, for an unknown cause. So the zero of these shifts is unsure by about that much, and those from the blank were mostly more negative than the measured ones.", "threshold_shift_of_all_cells_V": {"mean": -0.289, "standard_error": 0.073, "cells": 125, "mean_from_the_stack_with_no_layer": -0.028}, "r2SCAN": {"vacuum_step_hafnia_less_silica_eV": -1.742, "slab_gap_eV": 2.494, "highest_filled_state_shares": {"O": 0.93, "Si": 0.0, "Hf": 0.05, "Mo": 0.01, "In": 0.0}, "lowest_empty_state_shares": {"O": 0.38, "Si": 0.0, "Hf": 0.02, "Mo": 0.52, "In": 0.08}, "threshold_shift_V": -0.257, "largest_force_left_eV_per_angstrom": 0.089, "dopants": {"In": {"effective_coordination_number": 4.2, "oxygen_bond_angstrom": 2.09, "share_of_its_oxygens_on_Si": 0.0, "share_of_its_oxygens_on_Hf": 0.67}, "Mo": {"effective_coordination_number": 4.28, "oxygen_bond_angstrom": 1.81, "share_of_its_oxygens_on_Si": 0.16, "share_of_its_oxygens_on_Hf": 0.48}}, "Si_O_Si_bridges": 46, "oxygens_on_one_Si": 4, "O_O_bonds": 0}, "HSE06_on_that_structure": {"vacuum_step_hafnia_less_silica_eV": -1.871, "slab_gap_eV": 3.517}, "structure_from_the_learned_potentials": {"cell_angstrom": [10.5, 10.5, 30.0], "elements": "O O O O Si O O Si O O O Si O O Si O O Si O O O O O O O O O O Si O Si O Si O O Si O Si O O O O Si O Si O O Si O O Si Si Si O O Si O O O O O Si Si O Si Si O Si Si Si O O O O O O O O O O O Hf Hf O Hf Hf O O O O O O O O O O O O O Hf O Hf O Hf O O O Hf O O O O Hf O O O O O Hf O Hf O Hf Hf Hf Hf Hf Hf Hf Hf O O O Hf Hf O O Hf O O O Hf O Hf O O O O O Mo O Mo Mo O O O In O O O O Mo O O Mo In O O O O O Mo O", "tags": "10111101010011110011001101001001100010001001010101010111000000010100100111211111222121211122212122222212121112221111221211211111212212222222111211111111111111111111111111111", "positions_angstrom": [[1.324, 2.081, 9.568], [8.316, 8.392, 5.25], [4.089, 3.626, 11.489], [0.832, 0.158, 12.376], [0.664, 3.34, 10.304], [9.761, 6.226, 12.814], [6.318, 6.711, 5.071], [4.238, 1.995, 11.548], [1.421, 1.264, 5.325], [6.499, 0.484, 9.976], [6.534, 1.057, 5.75], [5.37, 5.598, 5.763], [4.5, 9.128, 10.186], [4.23, 4.977, 9.301], [8.326, 8.745, 11.283], [9.072, 3.338, 13.815], [9.181, 1.003, 5.391], [1.27, 0.757, 8.622], [7.545, 9.924, 12.079], [0.045, 3.041, 11.776], [0.269, 9.429, 5.526], [5.67, 9.144, 5.558], [6.334, 8.555, 17.014], [3.184, 7.408, 8.903], [2.613, 5.385, 7.366], [8.157, 4.506, 11.703], [7.86, 4.992, 7.927], [8.038, 2.604, 7.108], [3.409, 4.881, 10.702], [3.978, 0.631, 5.526], [2.709, 4.539, 5.982], [9.235, 6.086, 9.991], [3.391, 7.904, 10.45], [3.137, 3.019, 6.279], [5.168, 0.045, 7.823], [8.206, 8.943, 8.15], [0.991, 10.058, 9.657], [0.126, 0.5, 5.909], [1.202, 4.577, 5.39], [2.591, 0.856, 7.695], [1.815, 4.507, 10.467], [9.595, 8.329, 7.572], [6.825, 8.054, 5.833], [3.616, 6.445, 11.255], [2.78, 1.459, 6.194], [4.076, 1.247, 10.089], [8.992, 4.563, 5.588], [8.738, 6.014, 11.564], [10.44, 6.802, 5.597], [8.184, 1.894, 11.635], [10.389, 5.257, 6.07], [0.858, 9.528, 11.208], [3.793, 6.082, 8.207], [9.943, 8.766, 11.429], [9.76, 3.618, 9.513], [6.977, 0.841, 11.489], [3.939, 5.173, 5.094], [8.042, 10.459, 7.585], [7.034, 8.044, 7.462], [0.086, 0.824, 7.521], [4.993, 6.322, 7.164], [9.786, 8.22, 5.956], [7.77, 4.099, 6.578], [8.065, 8.885, 9.71], [9.235, 4.966, 8.797], [5.015, 0.045, 9.46], [6.305, 4.276, 5.919], [5.329, 0.082, 6.2], [8.968, 3.176, 12.221], [7.97, 1.132, 6.473], [10.423, 5.112, 7.705], [2.134, 8.518, 11.27], [9.906, 5.03, 18.854], [9.455, 3.487, 21.315], [5.74, 7.018, 24.874], [5.763, 8.821, 19.754], [7.626, 5.466, 20.196], [5.686, 2.862, 14.592], [4.248, 0.097, 21.326], [9.023, 9.656, 16.693], [8.502, 1.766, 23.112], [1.782, 8.763, 24.501], [4.368, 0.015, 23.402], [4.601, 3.492, 21.327], [9.616, 3.517, 23.401], [5.683, 5.099, 20.685], [5.78, 5.261, 22.918], [7.765, 6.18, 17.623], [7.649, 1.449, 15.903], [2.496, 5.898, 16.736], [8.181, 7.013, 24.927], [2.93, 0.014, 24.925], [3.253, 5.265, 23.113], [0.874, 3.235, 16.718], [0.489, 7.016, 24.873], [9.13, 7.319, 21.385], [5.74, 3.514, 24.876], [0.532, 8.763, 22.916], [2.93, 3.514, 24.929], [1.781, 5.264, 24.501], [8.181, 0.014, 24.925], [7.034, 8.763, 24.502], [10.364, 1.503, 15.044], [1.782, 1.762, 24.501], [1.927, 9.588, 20.597], [0.53, 5.265, 22.915], [9.717, 10.328, 21.26], [0.086, 8.556, 20.48], [4.577, 6.869, 21.25], [3.253, 1.766, 23.112], [8.504, 8.764, 23.112], [8.501, 5.265, 23.111], [8.948, 7.96, 17.597], [6.024, 0.798, 18.651], [2.85, 7.269, 19.014], [10.306, 6.735, 16.565], [8.181, 3.516, 24.928], [5.78, 1.756, 22.919], [1.208, 6.26, 18.371], [0.53, 1.755, 22.917], [7.996, 4.202, 18.39], [7.196, 0.55, 20.919], [7.033, 1.762, 24.503], [3.755, 8.437, 20.213], [9.671, 0.965, 16.867], [9.648, 5.407, 20.791], [2.281, 1.006, 21.088], [5.51, 1.753, 20.555], [4.367, 3.516, 23.405], [1.972, 2.401, 18.303], [2.93, 7.014, 24.926], [5.781, 8.762, 22.918], [3.466, 1.733, 19.623], [9.618, 0.015, 23.4], [7.033, 5.264, 24.503], [3.253, 8.764, 23.112], [0.49, 3.516, 24.871], [4.368, 7.016, 23.402], [5.74, 0.015, 24.874], [0.489, 0.015, 24.873], [4.873, 5.289, 18.803], [7.33, 9.099, 20.952], [6.635, 3.26, 19.819], [9.618, 7.015, 23.4], [7.744, 7.295, 11.748], [1.601, 2.98, 14.117], [2.283, 4.442, 18.71], [0.802, 6.57, 20.439], [8.212, 7.218, 14.994], [10.334, 3.538, 15.269], [8.98, 3.942, 16.338], [9.982, 6.795, 14.648], [6.081, 2.172, 16.066], [3.093, 1.445, 12.54], [8.882, 2.208, 18.419], [0.357, 8.184, 14.335], [9.228, 1.655, 20.393], [4.899, 5.521, 16.03], [3.774, 9.553, 18.264], [6.45, 3.548, 17.169], [0.953, 2.03, 20.064], [5.366, 9.938, 17.722], [5.05, 0.501, 16.266], [0.251, 8.147, 18.525], [3.803, 4.866, 17.382], [6.536, 6.623, 16.075], [8.54, 8.793, 19.435], [2.392, 0.413, 14.966], [0.496, 5.157, 14.734], [0.919, 0.811, 17.718], [3.723, 3.098, 17.029], [1.658, 1.263, 13.721], [5.661, 1.5, 12.176]]}, "structure_after_r2SCAN": {"cell_angstrom": [10.5, 10.5, 30.0], "elements": "O O O O Si O O Si O O O Si O O Si O O Si O O O O O O O O O O Si O Si O Si O O Si O Si O O O O Si O Si O O Si O O Si Si Si O O Si O O O O O Si Si O Si Si O Si Si Si O O O O O O O O O O O Hf Hf O Hf Hf O O O O O O O O O O O O O Hf O Hf O Hf O O O Hf O O O O Hf O O O O O Hf O Hf O Hf Hf Hf Hf Hf Hf Hf Hf O O O Hf Hf O O Hf O O O Hf O Hf O O O O O Mo O Mo Mo O O O In O O O O Mo O O Mo In O O O O O Mo O", "tags": "10111101010011110011001101001001100010001001010101010111000000010100100111211111222121211122212122222212121112221111221211211111212212222222111211111111111111111111111111111", "positions_angstrom": [[1.342, 2.071, 9.57], [8.316, 8.392, 5.25], [4.103, 3.602, 11.481], [0.921, 0.085, 12.338], [0.701, 3.356, 10.275], [9.947, 6.159, 12.781], [6.318, 6.711, 5.071], [4.344, 1.985, 11.497], [1.421, 1.264, 5.325], [6.578, 0.441, 9.943], [6.534, 1.057, 5.75], [5.37, 5.598, 5.763], [4.566, 9.113, 10.189], [4.258, 4.968, 9.284], [8.38, 8.702, 11.285], [9.24, 3.113, 13.847], [9.181, 1.003, 5.391], [1.27, 0.757, 8.622], [7.612, 9.906, 12.062], [0.14, 3.074, 11.764], [0.269, 9.429, 5.526], [5.67, 9.144, 5.558], [6.696, 8.074, 16.992], [3.205, 7.406, 8.91], [2.613, 5.385, 7.366], [8.241, 4.467, 11.833], [7.86, 4.992, 7.927], [8.038, 2.604, 7.108], [3.448, 4.868, 10.686], [3.978, 0.631, 5.526], [2.709, 4.539, 5.982], [9.247, 6.048, 10.02], [3.463, 7.884, 10.449], [3.137, 3.019, 6.279], [5.168, 0.045, 7.823], [8.206, 8.943, 8.15], [1.027, 10.034, 9.635], [0.126, 0.5, 5.909], [1.202, 4.577, 5.39], [2.591, 0.856, 7.695], [1.857, 4.52, 10.42], [9.595, 8.329, 7.572], [6.825, 8.054, 5.833], [3.693, 6.426, 11.25], [2.78, 1.459, 6.194], [4.168, 1.258, 10.039], [8.992, 4.563, 5.588], [8.833, 5.962, 11.61], [10.44, 6.802, 5.597], [8.325, 1.852, 11.567], [10.389, 5.257, 6.07], [0.912, 9.467, 11.162], [3.793, 6.082, 8.207], [9.998, 8.724, 11.402], [9.78, 3.615, 9.504], [7.09, 0.83, 11.437], [3.939, 5.173, 5.094], [8.042, 10.459, 7.585], [7.034, 8.044, 7.462], [0.086, 0.824, 7.521], [4.993, 6.322, 7.164], [9.786, 8.22, 5.956], [7.77, 4.099, 6.578], [8.082, 8.816, 9.714], [9.235, 4.966, 8.797], [5.08, 0.026, 9.45], [6.305, 4.276, 5.919], [5.329, 0.082, 6.2], [9.08, 3.111, 12.255], [7.97, 1.132, 6.473], [10.423, 5.112, 7.705], [2.194, 8.484, 11.252], [10.258, 4.485, 18.814], [9.809, 2.89, 21.273], [6.077, 6.407, 24.83], [6.105, 8.266, 19.707], [7.974, 4.878, 20.18], [5.893, 2.4, 14.617], [4.584, -0.483, 21.271], [9.389, 9.243, 16.746], [8.839, 1.156, 23.068], [2.119, 8.152, 24.457], [4.706, -0.596, 23.357], [4.925, 2.894, 21.289], [9.953, 2.906, 23.357], [6.017, 4.501, 20.655], [6.117, 4.65, 22.874], [8.103, 5.685, 17.612], [7.928, 0.987, 15.806], [2.838, 5.345, 16.688], [8.518, 6.402, 24.883], [3.267, -0.597, 24.881], [3.59, 4.654, 23.069], [1.219, 2.914, 16.657], [0.826, 6.405, 24.829], [9.492, 6.711, 21.347], [6.077, 2.903, 24.832], [0.869, 8.152, 22.872], [3.267, 2.903, 24.885], [2.118, 4.653, 24.457], [8.518, -0.597, 24.881], [7.371, 8.152, 24.458], [10.634, 1.21, 14.949], [2.119, 1.151, 24.457], [2.277, 9.012, 20.556], [0.867, 4.654, 22.87], [10.072, 9.75, 21.223], [0.435, 7.972, 20.469], [4.923, 6.288, 21.207], [3.59, 1.155, 23.068], [8.841, 8.153, 23.068], [8.838, 4.654, 23.067], [9.301, 7.484, 17.55], [6.39, 0.268, 18.619], [3.214, 6.724, 18.95], [10.691, 6.298, 16.552], [8.518, 2.905, 24.884], [6.117, 1.145, 22.875], [1.558, 5.738, 18.306], [0.867, 1.144, 22.873], [8.321, 3.702, 18.364], [7.546, -0.045, 20.877], [7.37, 1.152, 24.459], [4.107, 7.872, 20.168], [9.947, 0.574, 16.779], [10.036, 4.815, 20.747], [2.626, 0.436, 21.013], [5.855, 1.172, 20.511], [4.704, 2.904, 23.361], [2.323, 1.937, 18.24], [3.267, 6.403, 24.882], [6.118, 8.151, 22.874], [3.801, 1.176, 19.553], [9.956, -0.596, 23.356], [7.37, 4.653, 24.459], [3.59, 8.153, 23.067], [0.827, 2.905, 24.826], [4.705, 6.405, 23.358], [6.077, -0.596, 24.83], [0.826, -0.596, 24.829], [5.226, 4.742, 18.779], [7.657, 8.506, 20.91], [6.966, 2.691, 19.801], [9.955, 6.404, 23.355], [7.853, 7.254, 11.821], [1.835, 2.748, 14.071], [2.643, 3.927, 18.697], [1.183, 6.002, 20.406], [8.608, 6.936, 15.126], [10.632, 3.19, 15.24], [9.294, 3.494, 16.364], [10.358, 6.491, 14.628], [6.351, 1.676, 16.054], [3.274, 1.282, 12.474], [9.205, 1.701, 18.383], [0.818, 7.844, 14.4], [9.568, 1.067, 20.335], [5.271, 5.052, 16.022], [4.113, 9.031, 18.259], [6.767, 3.042, 17.154], [1.288, 1.434, 19.978], [5.697, 9.419, 17.698], [5.356, -0.01, 16.249], [0.603, 7.625, 18.521], [4.177, 4.361, 17.332], [6.91, 6.158, 16.044], [8.875, 8.211, 19.416], [2.662, 0.116, 14.85], [0.743, 4.84, 14.609], [1.239, 0.44, 17.512], [4.072, 2.583, 16.996], [1.883, 1.025, 13.676], [5.8, 1.566, 12.089]]}, "run_times": ["melt and quench of 2 cells with the learned potential PET-MAD, 64 runs (173 atoms): 3,303 to 6,552 s each on 4 vCPUs (AMD EPYC).", "r²SCAN relaxation, 128 runs (173 atoms): 122 to 1,024 s each on 16 vCPUs (AMD EPYC, Intel Xeon).", "HSE06 single point, 3 runs (173 atoms): 577 to 1,211 s each on 16 vCPUs (AMD EPYC, Intel Xeon)."]}